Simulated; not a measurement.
{"formula": "CoNi3As2", "space_group": "Ibam", "property": "orbital make-up of the electronic states", "method": {"name": "r²SCAN, with Löwdin's projections of the states", "program": "our DFT code", "known_error": "In our tests on 61 crystals, our DFT code and VASP agreed within 0.05 eV on a centre and 1 point on a share nine times in ten, but another choice of orbitals often changes a share by 10 to 60% of itself, and typically moves a centre by 0.1 eV, or by 0.3 for an early metal's d and 0.7 for a metal's p."}, "notes": ["Our DFT code projects the states on free atoms' orbitals, made orthogonal by Löwdin's method, and our own script averages over energy, so counts and shares are approximate.", "A shell's centre is the mean energy of the middle 80% of its filled states, over all its element's atoms, and its marks are the means around their 10% and 90% points. Its count includes its share of the bonds, so a formally empty shell has one too.", "Energies are from the Fermi level, and states are counted down to −12 eV, or −17 for As 4s and As 4p. A shell may have gaps between its marks, so its centre is a mean and needn't be a level. Weight in a distant band can pull a mark far out, and the centre too.", "Densities of states are of both spins, and are converged to about 5%, except beside narrow peaks and in dips. Those at the Fermi level are averaged over about 0.1 eV, so beside a steep edge they take in its tail.", "The rest of the states lies in shells that aren't named, such as most elements' outer s, or in no orbital, as between the atoms. Most metals' empty p shells aren't projected on, so their neighbours' counts and shares take in part of that weight.", "The remaining notes are on the crystal's structure and ground state.", "r²SCAN puts the magnetic metals Cr, Fe and Co too low in energy beside many of their compounds, so one that has been made can seem unstable, most of all where that element is among its competing phases."], "caution": "The crystal's structure or ground state is in some doubt; see the notes after the results.", "values": {"filled_shells": {"Co 3d": {"electrons_per_atom": 8.0, "centre_eV": -2.22, "lower_mark_eV": -4.7, "upper_mark_eV": -0.8}, "Ni 3d": {"electrons_per_atom": 8.9, "centre_eV": -2.19, "lower_mark_eV": -4.3, "upper_mark_eV": -0.9}, "As 4s": {"electrons_per_atom": 1.6, "centre_eV": -12.78, "lower_mark_eV": -13.9, "upper_mark_eV": -7.8}, "As 4p": {"electrons_per_atom": 3.8, "centre_eV": -5.41, "lower_mark_eV": -7.4, "upper_mark_eV": -2.6}}, "states_at_the_fermi_level_per_eV_per_atom": 0.54, "mean_states_per_eV_per_atom_in_ranges_from_the_fermi_level": {"−1.5 to 0 eV": 1.19, "−0.3 to 0 eV": 0.41, "0 to 0.3 eV": 0.78, "0 to 1.5 eV": 0.56}, "shares_at_the_fermi_level_percent": {"Ni 3d": 50, "Co 3d": 23, "As 4p": 19, "As 4s": 2, "the rest": 5}, "states_at_the_fermi_level_per_eV_per_atom_of_its_element": {"Co 3d": 0.75, "Ni 3d": 0.54, "As 4s": 0.034, "As 4p": 0.32}}, "structure": {"cell": {"a": 5.049, "b": 11.465, "c": 5.084}, "sites": [["Co", "4a", 0, 0, 0.25], ["Ni", "4b", 0.5, 0, 0.25], ["Ni", "8j", 0.245, 0.3303, 0], ["As", "8j", 0.2414, 0.1316, 0]], "relaxed_in": "r²SCAN", "starting_structure": "a calculated one from the Alexandria database"}, "ground_state": {"method": "r²SCAN", "program": "our DFT code", "energy_above_hull_meV_per_atom": 71, "magnetic_order": "antiferromagnetic", "kind_of_order_is_decided_in_this_method": false}, "notes_on_the_results": {"notes": ["Within 1.5 eV of the Fermi level the density of states, per eV and atom and averaged over about 0.1 eV, is highest (2.83) at −1.10 eV. It stays above half of that from −2.28 to −0.83 eV, which reaches beyond those 1.5 eV. Within 1.5 eV of the Fermi level it is lowest (0.30) at −0.40 eV.", "The remaining notes are on the crystal's structure and ground state.", "The magnetic order is undecided, since the lowest states are too close to rank with confidence. DFT often gives a metal weak moments that the real one lacks, so this one's may not be real."]}, "run_times": {"this_property": ["Our DFT code, r²SCAN single point with density of states (12 atoms, 8×8×8 k-mesh, 14×14×14 k-mesh for the density of states, spin-polarised): 4.3 min on 16 vCPUs (AMD EPYC)."]}}